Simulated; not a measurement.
{"formula": "CoGa3", "space_group": "Cmcm", "property": "relaxed structure and formation energy", "method": {"name": "r²SCAN", "program": "dft", "known_error": "On magnetic metals in our tests, it missed measured formation enthalpies by 0.08 eV per atom and volumes by 2% on average. Its competing phases and elements may have used any of our builds. Put on one zero, their energies agreed within 0.13 meV per atom in nine of ten, but about one magnetic run in fifty ended in another state."}, "notes": ["A learned potential took the relaxation's first steps, and DFT finished it. No distortion of lower symmetry was looked for, except any that an order of spins or orbitals brings, so the crystal may be unstable against one.", "The hull is built from a list of measured and predicted phases of these elements, in the same method. Most of those were relaxed by a learned potential and then loosely by DFT, which in a few left the potential's cell as it was.", "In our tests the cohesive energies of 22 transition metals missed by 0.4 eV per atom on average, and a compound carries its elements' errors in proportion.", "The states at the Fermi level are averaged over about 0.1 eV.", "A label such as Ga1 counts that element's sites, in the structure's order.", "The formation energy is relative to ferromagnetic fcc Co (lower in r²SCAN than its usual form) and α-Ga.", "r²SCAN puts the magnetic metals Cr, Fe and Co too low in energy beside many of their compounds, so one that has been made can seem unstable, most of all where that element is among its competing phases. In our tests, the formation energies of CoSb, Co₂P, Zr₂Co, HfCo₂, FeGe, FeSi and Cr₃Si lay about 0.1 to 0.2 eV per atom above measured ones, but those of Pt's alloys with Cr or Fe (CrPt₃, FePt, FePt₃ and Fe₃Pt) lay about as far below.", "r²SCAN can give a metal moments that are too large, or that the real one lacks, and can choose the wrong order."], "values": {"formation_energy_eV_per_atom": -0.11, "energy_above_hull_meV_per_atom": 77, "cohesive_energy_eV_per_atom": 3.42, "band_gap_eV": 0.0, "states_at_fermi_level_per_eV_per_atom": 0.2, "unenhanced_sommerfeld_coefficient_mJ_per_K2_per_mol_of_atoms": 0.47, "density_g_per_cm3": 7.81, "volume_Å3_per_atom": 14.25, "magnetic_order": "antiferromagnetic", "kind_of_order_is_decided_in_this_method": true, "net_moment_μB_per_formula_unit": 0.0, "dimensions_of_bonding": 3, "is_polar": false, "nearest_neighbours_Å": {"Co–Ga": 2.46}, "neighbours": {"Co": "9 Ga at 2.46 to 2.68 Å", "Ga1": "3 Co (2 at 2.48 and 1 at 2.51 Å) and 10 Ga (4 at 2.84, 4 at 2.99 and 2 at 3.10 Å)", "Ga2": "3 Co (2 at 2.46 and 1 at 2.68 Å) and 9 Ga at 2.55 to 3.10 Å"}, "shortest_distances_of_other_pairs_Å": {"Co–Co": 3.1}, "lowest_mixture_of_other_formulas": [{"formula": "CoGa2", "space_group": "P4/mmm", "share_of_atoms": 0.525, "formation_energy_eV_per_atom": -0.204, "structure_is_by_analogy": true}, {"formula": "Co3Ga16", "space_group": "Ccce", "share_of_atoms": 0.475, "formation_energy_eV_per_atom": -0.103, "structure_is_by_analogy": true}], "energy_above_that_mixture_meV_per_atom": 46}, "measured": ["Measured on CoGa3 (tetragonal, P42/mnm): Sommerfeld coefficient 0.625 mJ/(K²·mol of atoms).", "Measured on CoGa3 (tetragonal, P42/mnm): band gap 0 eV (a metal, no gap).", "Measured on CoGa3 (P42/mnm): formation enthalpy -117.6 kJ/mol, or -0.3047 eV/atom (powder, 298 K, direct synthesis calorimetry).", "Measured on Ga3Co (P42/mnm): formation enthalpy -118 kJ/mol (give or take 0.023, by high-temperature direct synthesis calorimetry).", "Measured on CoGa3 (P42/mnm): formation enthalpy -117.6 kJ/mol (powder, 298 K, direct synthesis calorimetry).", "Measured on Ga3Co (P42/mnm): volume 15.33 Å³/atom (diffraction)."], "structure": {"cell": {"a": 3.099, "b": 8.891, "c": 8.277}, "sites": [["Co", "4c", 0, 0.2342, 0.25], ["Ga", "4c", 0, 0.9521, 0.25], ["Ga", "8f", 0, 0.3621, 0.5431]], "relaxed_in": "r²SCAN", "before_relaxation": {"source": "a calculated one from the Alexandria database", "space_group": "Cmcm", "cell": {"a": 3.303, "b": 8.892, "c": 8.063}, "sites": [["Co", "4c", 0, 0.2349, 0.25], ["Ga", "4c", 0, 0.9508, 0.25], ["Ga", "8f", 0, 0.3586, 0.5455]]}}, "notes_on_the_results": {"notes": ["The crystal lies 77 meV per atom above another structure of this formula, a measured one (COD 1536084) in space group P4_2/mnm. That structure has a formation energy of −0.187 eV per atom and 15.3 Å³ per atom, and is listed with 16 atoms in its primitive cell. On its own mesh of k-points, that structure's gap is zero in r²SCAN.", "The relaxed crystal is itself among the listed phases, one built by analogy with a form of RhGa₃.", "It has no gap, as the valence and conduction bands overlap, by at least 0.67 eV."]}, "run_times": {"relaxation_and_ground_state": ["The learned potential PET-OMat, first guess at the structure, which DFT may not use (8 atoms): 8 s on 4 vCPUs (Intel Xeon).", "r²SCAN single point, 8 runs (8 atoms): from 10 s (80 k-points, spin-polarised) to 22 s (576 k-points, spin-polarised, light settings) on 4 vCPUs, summing to 2.3 min.", "r²SCAN single point, 11 runs (spin-polarised): from 10 s (16 atoms, 216 k-points, light settings) to 65 s (32 atoms, 144 k-points, light settings) on 16 vCPUs (AMD EPYC), summing to 4.2 min.", "r²SCAN relaxation, 2 runs (8 atoms, spin-polarised): 16 s (324 k-points, 7 steps) and 35 s (768 k-points, 6 steps) on 16 vCPUs (AMD EPYC).", "r²SCAN single point with band energies, 4 runs (8 atoms, 768 k-points, spin-polarised): from 24 s (bands at 25 k-points) to 55 s (bands at 1,064 k-points) on 16 vCPUs (AMD EPYC), summing to 2.2 min.", "Together these used 2.1 vCPU-hours."]}}